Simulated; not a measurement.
{"property": "formation energy and charge levels of a defect in a 2D semiconductor or insulator", "host": "monolayer PtSe₂ (1T)", "formula": "PtSe2", "defect": "As on a site of Se", "symbol": "As_Se", "series": ["Atoms on a site of Se, in monolayer PtSe₂, with what is put in changing", "Monolayers with As on the site of an anion, with the host changing"], "method": "Plane-wave PAW DFT in our DFT code, on a free-standing monolayer that repeats only in its plane, with no symmetry and no vibrations. r²SCAN+rVV10 made 69 rough relaxations in a cell of 36 sites at one k-point, from different sites, remade bonds, random moves and net spins, and from the lowest neutral shapes among 120 relaxations in the learned potential PET-MAD and in another. r²SCAN+rVV10 relaxed the lowest few at each charge in the main cell of 75 sites at Γ, and HSE06, which has no dispersion here, relaxed the lowest few of those, and each charge's shape at the next. r²SCAN+rVV10 also tried HSE06's lowest. rev-vdW-DF2 relaxed only r²SCAN+rVV10's lowest, or failing that HSE06's. Each of these three functionals has its own lattice, which is held. Forces were brought under 0.025 eV/Å. The charges from −2 to +2 were tried. The screened hybrid is a single point on HSE06's structure. It is r²SCAN with a share of exact exchange that follows the sheet's calculated screening, from 6% at short range to 100% at long range. Spin–orbit coupling is only in the values that name it, which are single points with any moment along the normal. Each listed charge's lowest state in the main cell was tested by our DFT code's search for lower electronic states. A charged cell is corrected to a lone defect by our own form of the dielectric-slab correction (after Komsa and others, Phys. Rev. X 4, 031044), with r²SCAN+rVV10's static polarisabilities and the far atoms' potentials.", "lab_check_and_known_error": "This kind missed its lab check for levels, sites and ionisation energies, and passed it for the type of doping. The levels were measured by tunnelling in Mo and W dichalcogenides on substrates, while these sheets are free, and are themselves uncertain by 0.1 to 0.35 eV. With spin–orbit shifts added, HSE06's one-electron levels missed 21 measured depths by 0.30 eV on average (14% of the gap, against a mark of 10%), mostly by being shallower, and ordered 87% of clearly different pairs rightly. Its charge transition levels missed 12 by 0.29 eV (15%), the screened hybrid's by 0.27 (14%), and both ordered only 55% rightly. HSE06 had the measured type of doping in 24 of 26 cases, and the site, shape or spin in 10 of 14, some of them measured on thicker crystals, and two hosts' ionisation energies missed by 3% on average. Before doubtful measurements were set aside those were 25 of 29, 10 of 15 and, for three hosts, 6%. No formation energy was checked against a measurement. In r²SCAN+rVV10, and mostly in Mo and W dichalcogenides, a cell about twice as large moved formation energies and levels by 0.02 eV on average (under 1% of the mean energy or gap), though a shallow carrier's can move by 0.2. In that functional VASP repeated 49 formation energies to 0.02 eV on average (0.7% of their mean size), and 99 levels to under 0.01 eV (0.3% of the gap). In 59 cases from across this kind, a search with three times the starts found an HSE06 state that was over 0.1 eV lower (4% of a typical gap) at 10 of 195 charges, by up to 0.85 eV, though at none in a Mo or W dichalcogenide.", "definitions": "A defect counts as named while its guests stay near their sites and no other atom leaves its own by most of a bond. Other defects of the same atoms, such as swaps, weren't searched in full. Charge transition levels are thermodynamic, between the lowest shapes and spins found at each charge, and include the weakly screened energy of charging a sheet in vacuum. Of the band gaps, only the screened hybrid's and G₀W₀'s have that energy too, so a level just beyond another method's edge (a negative depth) can be inside a free sheet's gap. The screened hybrid's depths can be a few tenths of an eV too large, as its gap is mostly wider than G₀W₀'s and lacks spin–orbit coupling. A substrate or a dielectric would narrow the gap, and make donors and acceptors shallower. A carrier spreads over the cell if its mean weight on the outer half of the atoms is over 60% of that on all. A charge that is only such a carrier isn't counted, and a method that doesn't hold a charge has no value for its levels. A defect that is positive at mid-gap acts as a donor, and one that is negative as an acceptor, while a neutral one may still be a deep trap. There two charges are given where a level lies within 0.1 eV, and a neutral defect's spread carrier counts as given up. The screening length is 2π times the in-plane polarisability. One-electron levels are Kohn–Sham eigenvalues above that method's valence band, aligned by the far atoms with no charge correction. They're among the ten bands on either side of the last filled one, less those that spread over the cell. Without spin or spin–orbit coupling each holds two electrons. HSE06's solid reservoirs have r²SCAN+rVV10's cells, which are scaled to its own minimum unless they hold layers, chains or molecules. In a limit that is rich in one of the host's elements, the monolayer sets the other's, and no further compound is considered. A method in which the monolayer is unstable against its elements has no such limits. Heights count from the bent sheet, and nearest atoms are in Å from the defect's middle, with z along the normal. Moments are Hirshfeld's. A small v is a vacancy.", "notes": ["HSE06 suits metals poorly, so its formation energies that rest on metallic Pt are less sure, though the levels don't rest on that. In HSE06, r²SCAN+rVV10 and rev-vdW-DF2 that metal has a cohesion of about 4.9, 6.1 and 5.9 eV an atom.", "In r²SCAN+rVV10 the level to the charge +2 lies well inside the valence band, and isn't listed.", "At the charge -2, r²SCAN+rVV10 didn't hold a further electron at the defect.", "In HSE06 the charge +1 is stable over less than 0.15 eV, which is within the method's error."], "host_values": {"lattice_constants_Å": {"HSE06": [3.692], "r²SCAN+rVV10": [3.684], "rev-vdW-DF2": [3.719]}, "bonds_in_HSE06_Å": {"Pt–Se": [2.5]}, "band_gap_eV": {"HSE06": 1.98, "screened hybrid": 2.47, "r²SCAN+rVV10": 1.57, "rev-vdW-DF2": 1.3, "r²SCAN+rVV10 with spin–orbit coupling": 1.4, "G₀W₀ from r²SCAN, on HSE06's structure": 2.35}, "valence_band_from_the_vacuum_eV": {"HSE06": -6.13, "screened hybrid": -6.44, "r²SCAN+rVV10": -5.95, "rev-vdW-DF2": -5.86, "r²SCAN+rVV10 with spin–orbit coupling": -5.75}, "static_screening_length_in_r²SCAN+rVV10_Å": 45.9, "formation_energy_eV_per_formula_unit": {"HSE06": -1.55, "r²SCAN+rVV10": -1.06, "rev-vdW-DF2": -0.88}}, "formation_energy_when_neutral_eV": {"from solid As (R-3m) and solid Se (P3_121)": {"HSE06": 1.05, "r²SCAN+rVV10": 1.05, "rev-vdW-DF2": 0.96}, "on the two limits": "They are lower bounds, since a guest's own compounds with the host's elements may form first, which can raise them by several eV.", "Pt-rich, with As from solid As (R-3m)": {"HSE06": 0.27, "r²SCAN+rVV10": 0.52, "rev-vdW-DF2": 0.52}, "Se-rich, with As from solid As (R-3m)": {"HSE06": 1.05, "r²SCAN+rVV10": 1.05, "rev-vdW-DF2": 0.96}}, "charge_with_the_Fermi_level_at_mid_gap": {"HSE06": "0 or -1", "screened hybrid": "0 or -1", "r²SCAN+rVV10": "0 or -1", "rev-vdW-DF2": "0 or -1"}, "charges_stable_within_the_gap": {"HSE06": [1, 0, -1], "screened hybrid": [1, 0, -1]}, "charge_transition_levels": [{"transition": "(+1/0)", "from_the_vacuum_eV": {"HSE06": -6.11, "screened hybrid": -6.12, "r²SCAN+rVV10": -6.06, "rev-vdW-DF2": -5.97, "r²SCAN+rVV10 with spin–orbit coupling": -6.03}, "above_the_valence_band_eV": {"HSE06": 0.02, "screened hybrid": 0.32, "r²SCAN+rVV10": -0.11, "rev-vdW-DF2": -0.11, "r²SCAN+rVV10 with spin–orbit coupling": -0.28}, "below_the_conduction_band_eV": {"HSE06": 1.96, "screened hybrid": 2.15, "r²SCAN+rVV10": 1.69, "rev-vdW-DF2": 1.41, "r²SCAN+rVV10 with spin–orbit coupling": 1.68}}, {"transition": "(0/-1)", "from_the_vacuum_eV": {"HSE06": -5.16, "screened hybrid": -5.17, "r²SCAN+rVV10": -5.13, "rev-vdW-DF2": -5.13, "r²SCAN+rVV10 with spin–orbit coupling": -5.09}, "above_the_valence_band_eV": {"HSE06": 0.97, "screened hybrid": 1.28, "r²SCAN+rVV10": 0.82, "rev-vdW-DF2": 0.73, "r²SCAN+rVV10 with spin–orbit coupling": 0.66}, "below_the_conduction_band_eV": {"HSE06": 1.01, "screened hybrid": 1.2, "r²SCAN+rVV10": 0.75, "rev-vdW-DF2": 0.57, "r²SCAN+rVV10 with spin–orbit coupling": 0.74}}], "agreement_of_the_methods": "HSE06, r²SCAN+rVV10 and rev-vdW-DF2 agree on the sign of the formation energy from the elements, and span 0.09 eV, or 9% of the largest. HSE06, screened hybrid, r²SCAN+rVV10 and rev-vdW-DF2 agree on its charge at mid-gap, though a level lies close to there. From the vacuum, the 4 functionals' (+1/0) levels span 0.15 eV, or 8% of HSE06's gap. From the vacuum, the 4 functionals' (0/-1) levels span 0.04 eV, or 2% of HSE06's gap.", "states": [{"charge": 1, "method": "HSE06", "net_spin_μB": 0, "structure": "One As lies 0.39 Å inwards from a site of Se, with 3 Pt at 2.38 Å.", "Bader_charges_e": ["As +0.55"], "one_electron_levels_in_the_gap_eV": {"HSE06": ["0.70: empty, 48% on Se, 29% on As, 23% on Pt"], "r²SCAN+rVV10 with spin–orbit coupling": ["0.21 (×2): empty"]}, "charge_correction_eV": 0.76, "nearest_atoms": ["As 0.00 0.00 0.93", "Pt 0.00 -2.20 0.03", "Pt -1.91 1.10 0.03", "Pt 1.91 1.10 0.03", "Se 0.00 2.14 -1.26", "Se 1.86 -1.08 -1.26", "Se -1.86 -1.08 -1.26", "Se -1.88 3.22 1.32", "Se 1.85 -3.25 1.32", "Se 1.88 3.22 1.32", "Se -1.85 -3.25 1.32", "Se 3.74 0.02 1.32", "Se -3.74 0.02 1.32"]}, {"charge": 0, "method": "HSE06", "net_spin_μB": 1, "structure": "One As lies 0.20 Å inwards from a site of Se, with 3 Pt at 2.43 Å.", "largest_moments_μB": ["As 0.39", "Se 0.08", "Se 0.08", "Se 0.08", "Pt 0.05", "Pt 0.05", "Pt 0.05"], "Bader_charges_e": ["As +0.43"], "one_electron_levels_in_the_gap_eV": {"HSE06": ["0.10: up, filled, 61% on Se, 23% on As, 16% on Pt", "0.95: down, empty, 45% on Se, 30% on As, 24% on Pt"], "r²SCAN+rVV10 with spin–orbit coupling": ["0.02: filled", "0.43: empty"]}, "nearest_atoms": ["As 0.00 0.00 1.11", "Pt 0.00 -2.17 0.01", "Pt -1.88 1.08 0.01", "Pt 1.88 1.08 0.01", "Se 0.00 2.13 -1.27", "Se 1.84 -1.06 -1.27", "Se -1.84 -1.06 -1.27", "Se 1.85 -3.22 1.30", "Se 3.71 0.01 1.30", "Se 1.87 3.21 1.30", "Se -1.85 -3.22 1.30", "Se -1.87 3.21 1.30", "Se -3.71 0.01 1.30"]}, {"charge": -1, "method": "HSE06", "net_spin_μB": 0, "structure": "One As lies on a site of Se, with 3 Pt at 2.48 Å.", "Bader_charges_e": ["As +0.36"], "one_electron_levels_in_the_gap_eV": {"HSE06": ["0.24 (×2): filled, 74% on Se, 17% on Pt, 9% on As", "0.35: filled, 55% on Se, 27% on As, 18% on Pt"], "r²SCAN+rVV10 with spin–orbit coupling": ["0.26 (×4): filled"]}, "charge_correction_eV": 0.74, "nearest_atoms": ["As 0.00 0.00 1.23", "Pt -1.85 1.06 -0.04", "Pt 1.85 1.06 -0.04", "Pt 0.00 -2.13 -0.04", "Se 0.00 2.11 -1.31", "Se 1.83 -1.06 -1.31", "Se -1.83 -1.06 -1.31", "Se -1.85 3.19 1.27", "Se 1.85 3.19 1.27", "Se -3.68 0.00 1.27", "Se 1.84 -3.20 1.27", "Se 3.68 0.00 1.27", "Se -1.84 -3.20 1.27"]}], "run_times": ["r²SCAN+rVV10 single point in our DFT code (36 atoms): 16 s on 4 vCPUs (AMD EPYC).", "r²SCAN+rVV10 rough relaxations of the search, up to eight in turn, in our DFT code, 17 runs (36 atoms): 27 to 1,282 s each on 4 vCPUs (AMD EPYC, Intel Xeon).", "relaxations with a learned potential, and not DFT (36 atoms): 9 s on one shared H100.", "relaxations with the learned potential PET-MAD, and not DFT (36 atoms): 61 s on 16 vCPUs (AMD EPYC).", "r²SCAN+rVV10 single point in our DFT code, 5 runs (75 atoms): 33 to 80 s each on 16 vCPUs (AMD EPYC, Intel Xeon).", "r²SCAN+rVV10 relaxation in our DFT code, 7 runs (75 atoms): 50 to 358 s each on 16 vCPUs (AMD EPYC, Intel Xeon).", "HSE06 single point in our DFT code (75 atoms): 15 s on one H200.", "HSE06 relaxation in our DFT code, 6 runs (75 atoms): 10 to 18 s each on one H200.", "HSE06 search for a lower electronic state in our DFT code, 3 runs (75 atoms): 23 to 39 s each on one H200.", "r²SCAN+rVV10 search for a lower electronic state in our DFT code, 3 runs (75 atoms): 152 to 268 s each on 16 vCPUs (AMD EPYC).", "screened hybrid single point in our DFT code (75 atoms): 23 s on one H200.", "screened hybrid single point with a search for a lower electronic state in our DFT code, 3 runs (75 atoms): 40 to 92 s each on one H200.", "rev-vdW-DF2 single point in our DFT code (75 atoms): 21 s on 16 vCPUs (AMD EPYC).", "rev-vdW-DF2 relaxation with a search for a lower electronic state in our DFT code, 3 runs (75 atoms): 56 to 126 s each on 16 vCPUs (AMD EPYC, Intel Xeon).", "r²SCAN+rVV10 spin–orbit single point in our DFT code (75 atoms): 12 s on one H100.", "r²SCAN+rVV10 spin–orbit single point with a search for a lower electronic state in our DFT code, 3 runs (75 atoms): 18 to 31 s each on one H200."]}